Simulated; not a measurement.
{"formula": "FrZnAmTe3", "space_group": "Cmcm", "property": "magnetic ground state among collinear orders", "method": {"name": "r²SCAN+rVV10", "program": "dft", "known_error": "On compounds of Ce, Yb and the actinides in our tests, it told rightly whether a magnet has a net moment or is an antiferromagnet in 29 of 41, and gave moments to 30 of 43 that have no magnetic order."}, "notes": ["The moments are spins alone, and a site's is that within a sphere whose radius is about 0.4 of its atom's shortest bond.", "A label such as Te1 counts that element's sites, in the structure's order.", "The values with spin–orbit coupling rest on a further run, with no atom moved and the spins started along c. All the others leave it out.", "Nearly all the compounds of Am and Fr from which the hull is built are copies of like elements' compounds, so a missing competing phase is likelier than usual.", "A partly filled 5f shell has several states in r²SCAN, and a calculation can end in one that is up to 0.1 eV per atom above the lowest, with another gap and another ranking of the magnetic orders. In our tests, r²SCAN's volumes for metals with moments on americium ran from 4 to 15% too large. In our tests against measurement, r²SCAN bound trivalent americium too weakly, by about 0.8 eV for each Am atom, and tetravalent by 0.4. So it can make americium divalent where it really isn't.", "The moments on americium are the spins alone, without the orbital moment. In trivalent americium, the usual kind, the orbital moment cancels the spin, so americium may really have no moment.", "DFT can miss strong correlation in the 5f bands of americium, so the real states at the Fermi level may be quite different.", "r²SCAN+rVV10 can give a metal moments that are too large, or that the real one lacks, and can choose the wrong order."], "caution": "Some of these results are doubtful; see the notes after them.", "values": {"magnetic_order": "antiferromagnetic", "kind_of_order_is_decided_in_this_method": false, "net_moment_μB_per_formula_unit": 0.0, "site_moments_μB": {"Am": [6.22, -6.22], "Te1": [0.07, -0.07], "Te2": [0.1, -0.1]}, "with_spin_orbit": {"sizes_of_spin_moments_μB": {"Am": 6.0}}, "without_it_on_the_same_k_points": {"sizes_of_spin_moments_μB": {"Am": 6.22}}, "list_of_orders": [{"order": "the ground state's order (spins opposed in none of the Am–Am pairs at 4.45 Å, none at 5.96 Å and all at 8.75 Å)", "energy_meV_per_magnetic_atom": -0.9}, {"order": "parallel spins", "energy_meV_per_magnetic_atom": 0}, {"order": "spins opposed in none of the Am–Am pairs at 4.45 Å, half at 5.96 Å and none at 8.75 Å", "energy_meV_per_magnetic_atom": 16.1}, {"order": "spins opposed in none of the Am–Am pairs at 4.45 Å, half at 5.96 Å and all at 8.75 Å", "energy_meV_per_magnetic_atom": 16.5}, {"order": "spins opposed in none of the Am–Am pairs at 4.45 Å, all at 5.96 Å and none at 8.75 Å", "energy_meV_per_magnetic_atom": 28}]}, "structure": {"cell": {"a": 4.454, "b": 16.916, "c": 11.926}, "sites": [["Fr", "4c", 0, 0.259, 0.25], ["Zn", "4c", 0, 0.5407, 0.25], ["Am", "4a", 0, 0, 0], ["Te", "4c", 0, 0.9456, 0.25], ["Te", "8f", 0, 0.3772, 0.5614]], "relaxed_in": "r²SCAN+rVV10", "starting_structure": "a guess, made by putting other elements into another crystal's structure, with its cell estimated from like compounds, by learned potentials and a fit to DFT's volumes"}, "ground_state": {"method": "r²SCAN+rVV10", "program": "dft", "energy_above_hull_meV_per_atom": 2}, "notes_on_the_results": {"notes": ["By their coarse meshes of k-points, the list's energies can be several meV off.", "The magnetic order is undecided, since the lowest states are too close to rank with confidence. One of them has a net moment of 6.0 μB per formula unit, and the values are for another. Spins are parallel out to 7.44 Å, and opposed in all of the Am–Am pairs at 8.75 Å and in none at 8.91 Å. The spins form alternating (010) layers, 8.5 Å apart. The pairs that Te bridges at over 140° are Am–Te–Am at 5.96 Å (146°), all parallel.", "This is the lowest state found from nine collinear starts. The list's distances and energies, per Am, are from rougher runs with fewer k-points, on the structure relaxed from parallel spins. With the full k-points, and relaxed only where that promised a gain, this state lies 0.6 meV per Am below parallel spins. Relaxing this order promised next to no gain, so its structure is the one to which the parallel start relaxed. The list leaves out further states, from +28 up.", "Spin–orbit coupling takes the ground state's density of states at the Fermi level from 0.41 to 0.51 per eV per atom."]}}